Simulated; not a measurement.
{"formula": "Hf5ZnBi3", "space_group": "P6_3/mcm", "property": "orbital make-up of the electronic states", "method": {"name": "r²SCAN, with Löwdin's projections of the states", "program": "our DFT code", "known_error": "In our tests on 61 crystals, our DFT code and VASP agreed within 0.05 eV on a centre and 1 point on a share nine times in ten, but another choice of orbitals often changes a share by 10 to 60% of itself, and typically moves a centre by 0.1 eV, or by 0.3 for an early metal's d and 0.7 for a metal's p."}, "notes": ["Our DFT code projects the states on free atoms' orbitals, made orthogonal by Löwdin's method, and our own script averages over energy, so counts and shares are approximate.", "A shell's centre is the mean energy of the middle 80% of its filled states, over all its element's atoms, and its marks are the means around their 10% and 90% points. Its count includes its share of the bonds, so a formally empty shell has one too.", "In our tests against measurement (in arXiv:1505.05245 and arXiv:2007.11150), r²SCAN put the d states of Zn and Cd 1.6 to 3.2 eV too high.", "Energies are from the Fermi level, and states are counted down to −17 eV. A shell may have gaps between its marks, so its centre is a mean and needn't be a level. Weight in a distant band can pull a mark far out, and the centre too.", "Densities of states are of both spins, and are converged to about 5%, except beside narrow peaks and in dips. Those at the Fermi level are averaged over about 0.1 eV, so beside a steep edge they take in its tail.", "The rest of the states lies in shells that aren't named, such as most elements' outer s, or in no orbital, as between the atoms. Most metals' empty p shells aren't projected on, so their neighbours' counts and shares take in part of that weight.", "These states are calculated without spin–orbit coupling, which would split Bi 6p and Hf 5d."], "structure": {"cell": {"a": 8.75, "c": 5.833}, "sites": [["Hf", "4d", "1/3", "2/3", 0], ["Hf", "6g", 0.2636, 0, 0.25], ["Zn", "2b", 0, 0, 0], ["Bi", "6g", 0.6132, 0, 0.25]], "relaxed_in": "r²SCAN", "starting_structure": "a calculated one from the Open Quantum Materials Database"}, "values": {"filled_shells": {"Hf 5d": {"electrons_per_atom": 3.4, "centre_eV": -2.21, "lower_mark_eV": -6.6, "upper_mark_eV": -0.5}, "Zn 3d": {"electrons_per_atom": 9.9, "centre_eV": -7.49, "lower_mark_eV": -7.7, "upper_mark_eV": -7.3}, "Bi 6s": {"electrons_per_atom": 1.5, "centre_eV": -12.2, "lower_mark_eV": -13.1, "upper_mark_eV": -9.1}, "Bi 6p": {"electrons_per_atom": 3.5, "centre_eV": -4.07, "lower_mark_eV": -6.2, "upper_mark_eV": -2.2}}, "states_at_the_fermi_level_per_eV_per_atom": 0.39, "mean_states_per_eV_per_atom_in_ranges_from_the_fermi_level": {"−1.5 to 0 eV": 0.67, "−0.3 to 0 eV": 0.43, "0 to 0.3 eV": 0.4, "0 to 1.5 eV": 0.55}, "shares_at_the_fermi_level_percent": {"Hf 5d": 80, "Bi 6p": 6, "Bi 6s": 1, "the rest": 12}, "states_at_the_fermi_level_per_eV_per_atom_of_its_element": {"Hf 5d": 0.56, "Zn 3d": 0.014, "Bi 6s": 0.015, "Bi 6p": 0.075}}, "ground_state": {"method": "r²SCAN", "program": "our DFT code", "energy_above_hull_meV_per_atom": 13, "magnetic_order": "none"}, "notes_on_the_results": {"notes": ["Within 1.5 eV of the Fermi level the density of states, per eV and atom and averaged over about 0.1 eV, is highest (0.91) at −1.10 eV. It stays above half of that from −1.78 to −0.12 eV, which reaches beyond those 1.5 eV. Within 1.5 eV of the Fermi level it is lowest (0.36) at +0.60 eV."]}, "run_times": {"this_property": ["Our DFT code, r²SCAN single point with density of states (18 atoms, 150 k-points, 891-point k-mesh for the density of states): 73 s on 16 vCPUs (Intel Xeon)."]}}